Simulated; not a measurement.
{"film": "amorphous In–Zn oxide (In:Zn = 5:1)", "defect": "one H in an oxygen vacancy", "method": "Plane-wave PAW DFT in VASP 6.6.1, with the potentials In_d, Ga_d_GW, Zn, O and H, at 450 eV, in a periodic amorphous cell of about 72 metal atoms, made self-consistent at the one k-point (¼, ¼, ¼). Each run begins with a rough one in PBEsol, which in a charged cell gives a BRMIX warning, as it starts from neutral atoms. Every run is a single point at a structure that r²SCAN relaxed in our DFT code, in a cell that a learned potential had quenched. A defect's structure is a minimum from a search about one site. It needn't be the lowest there, nor its charge the stable one. The cell has one defect for about 100 O, and a uniform background cancels any charge. Its O are matched to the perfect film's by the least movement, which also names any vacant site, and a distance from the defect is from the nearest of that site and its H. r²SCAN and LAK are meta-GGAs, and HSE06 is a screened hybrid. A shift is a core electron's binding energy, as XPS sees it, less its element's mean in the perfect cell. An initial-state shift has no hole, and is that of the depth of r²SCAN's 1s level, for the metals too. A shift with the hole comes from the cost in total energy of taking an electron from one atom's O 1s, In 3d, Ga 2p or Zn 2p shell and out of the cell, while the valence electrons relax, without spin, and the atoms and the other core electrons are held. That cost less the 1s level's depth is set against its mean over eight O, or two atoms of that metal, drawn at random from the perfect cell, and the difference is added to the initial-state shift. A defect's cell is aligned with the perfect one on the levels of the half of the atoms that lie furthest from the defect. The atoms described are any hydroxyl's O, the nearest metal to any H on metal and, where electrons are trapped, the nearby metal or pair of metals whose spheres gain most s electrons in r²SCAN. Beside an H, those must also match the metals that hold the electrons in our DFT code. If that leaves no O or no metal, the most changed one is added, which is that within 4 Å whose 1s level the defect moves most, up or down. In, Ga and Zn count as bonded to O within 2.65, 2.35 and 2.5 Å, and to H within 2.45, 2.2 and 2.25, and H to O within 1.3.", "film's_making": "The film is modelled by 7 cubic, periodic and stoichiometric cells of 174 atoms, with no surface and no hydrogen of their own. A learned potential cooled each from a melt, at 30 K/ps from 1,900 to 700 K, at no pressure. Most compositions were cooled more slowly, but those like this one then tend to crystallise. 1 more of this film's cells was dropped for beginning to crystallise. r²SCAN relaxed the cells to zero pressure, though a cube keeps a shear stress of about 1 GPa, and aged them: it put a vacancy (neutral, and +2) or a proton at each O, or a hydride beside each metal atom, relaxed, undid that and relaxed again, and kept any form that was over 0.04 eV lower with no O–O or metal–metal bond. A wider search can still find lower ones. A sputtered or ALD film isn't made so, and its structure may differ.", "known_errors": "An initial-state shift can have the wrong sign beside a defect: in our first 450 or so defects, r²SCAN's hole added 0.4 to 1.0 eV at a hydroxyl, and took 0.3 to 1.0 eV from a metal with trapped electrons, 0.2 ± 0.1 from a hydride's metal and 0.1 ± 0.2 from an O beside a vacancy. Beside a charged defect that was alone, with no free carriers, the shifts would be roughly 0.2 eV higher for each positive charge and lower for each negative one, which can be 100% of them, and that isn't added. The few drawn atoms leave the zero of the shifts with a hole unsure by about 0.04 eV, or 8% of a shift of 0.5 eV. In five defects' cells, a cutoff of 600 eV or four k-points moved r²SCAN's shifts by at most 0.01 eV, or 2% of their mean size. Between gases, such shifts were within about 5% of those of PySCF with all electrons, though each metal had only two or three gases. No larger cell was tried, and no second code has repeated a film.", "lab_check": "Against hydroxyls' measured O 1s shifts in eight crystalline hydroxides and oxyhydroxides, r²SCAN's were 14% (0.16 eV) off on average, mostly too small, which passes our bar of 25%. LAK's and HSE06's were 12% off. In amorphous InGaZnO₄, ZnGa₂O₄ and ZnAl₂O₄, seven separations of O 1s from a metal's line, less the same in that metal's own oxide, were 92% (0.23 eV) off in r²SCAN, which misses that bar, though the sources themselves scatter by 0.1 to 0.3 eV. The shifts of metal–metal bonds in GaSe and InSe had the right sign and were 33% too small, but are too few for a test. No shift at a vacancy or a hydride was checked.", "series": "XPS shifts: single H atoms in oxygen vacancies in amorphous In–Zn oxide (In:Zn = 5:1)", "cell": {"name": "cell 3, site 108", "atoms_with_no_defect": "In60 Zn12 O102", "side_Å": 13.24, "film's_density_g/cm³": 6.63}, "charge": "+1", "hydrogen_is": "H on metal", "metals_about_the_vacant_site_in_the_perfect_film": "In3", "atoms_within_4_Å_of_the_defect_or_described_below,_by_their_numbers_in_this_cell,_xyz_in_Å": "the vacant site: -0.08 -0.12 0.02; H 173: 0.00 0.00 0.00; In 58: -1.84 0.63 -0.08; In 10: 1.50 -0.34 -1.25; In 39: 0.67 -0.79 1.92; O 73: -2.29 -1.46 0.35; O 164: 2.56 -0.56 0.79; O 83: 0.36 -2.76 1.12; O 91: 1.67 1.77 -1.60; O 115: -1.78 1.50 1.85; O 148: 0.99 -2.35 -1.68; O 129: 1.13 1.25 2.52; O 143: -1.21 2.45 -1.46; O 166: -2.45 -0.06 -2.10; O 72: -1.44 -1.16 2.85; O 88: 0.48 -0.02 -3.40; In 7: -0.49 -3.54 -0.88; In 15: 0.14 2.01 -3.03; In 34: -0.22 2.99 2.15; Zn 62: 2.99 1.24 1.82; In 42: -1.29 -1.14 -3.52; In 41: -1.95 -3.01 1.84; O 171: 3.45 -0.50 -1.85; In 32: -3.43 -1.84 -1.29", "atoms": [{"line": "O 1s of atom 143", "is": "the most changed O within 4 Å", "neighbours_(and_how_many_O_each_metal_has)": "Zn at 2.03 Å (4 O), In at 2.12 Å (5 O), In at 2.20 Å (6 O), In at 2.38 Å (5 O)", "from_the_defect_Å": 3.1, "in_the_perfect_film": "Zn at 1.98 Å (4 O), In at 2.08 Å (5 O), In at 2.15 Å (6 O)", "moved_from_there_Å": 0.16, "initial-state_shift_in_r²SCAN_eV": 0.31, "of_which_the_change_from_the_perfect_film_eV": 0.34, "shift_with_the_hole_eV": {"r²SCAN": 0.19, "LAK": 0.21, "HSE06": 0.19}}, {"line": "In 3d of atom 58", "is": "the nearest metal to an H on metal", "neighbours": "O at 2.12, 2.17, 2.18, 2.22 and 2.38 Å; H at 1.95 Å; nearest metal In at 3.06 Å", "from_the_defect_Å": 1.92, "in_the_perfect_film": "O at 2.03, 2.13, 2.14, 2.24 and 2.25 Å; nearest metal In at 3.12 Å", "moved_from_there_Å": 0.26, "initial-state_shift_in_r²SCAN_eV": 0.6, "of_which_the_change_from_the_perfect_film_eV": 0.41, "shift_with_the_hole_eV": {"r²SCAN": 0.4, "LAK": 0.42, "HSE06": 0.42}}], "other_atoms_within_4_Å": {"columns": "the atom (and its neighbours), its distance from the defect in Å, its initial-state shift in r²SCAN, and the change in that from the perfect film, in eV", "rows": ["In 10 (5 O and 1 H, was 6 O) 1.98 0.39 0.48", "In 39 (5 O and 1 H, was 6 O) 2.14 0.52 0.66", "O 73 (In3, was In4) 2.61 -0.12 -0.22", "O 164 (In3Zn) 2.74 0.14 0.30", "O 83 (In4) 2.89 0.35 0.22", "O 91 (In4) 2.91 -0.20 0.11", "O 115 (In4) 2.97 0.26 0.17", "O 148 (In3) 3.00 0.08 0.19", "O 129 (In3Zn) 3.03 0.25 0.24", "O 166 (In4) 3.18 0.42 -0.05", "O 72 (In4) 3.31 0.20 0.23", "O 88 (In4) 3.43 0.40 0.01", "In 7 (5 O) 3.56 0.44 0.03", "In 15 (5 O) 3.64 0.17 0.06", "In 34 (5 O) 3.69 -0.29 0.06", "Zn 62 (4 O) 3.72 0.08 0.24", "In 42 (5 O) 3.87 0.21 -0.01", "In 41 (6 O) 3.89 -0.15 -0.05", "O 171 (In4) 3.95 0.10 0.09", "In 32 (5 O) 3.98 0.07 0.00"]}, "initial-state_shifts_in_r²SCAN_of_the_cell's_101_O": {"mean_change_from_the_perfect_film_of_the_12_within_4_Å_eV": 0.14, "greatest_eV": {"here": 0.77, "at_the_same_sites_in_the_perfect_film": 0.75}, "number_over_+0.8_eV": {"here": 0, "at_the_same_sites_in_the_perfect_film": 0}}, "rough_addition_to_the_shifts_beside_the_defect_if_it_were_alone,_with_no_background_or_free_carriers,_as_a_point_charge_in_the_film's_calculated_static_permittivity_eV": 0.16, "mean_seconds_for_one_hole_on_16_vCPUs,_with_the_last_two_starting_from_r²SCAN's_orbitals": {"the start in PBEsol": 230, "r²SCAN": 362, "LAK": 486, "HSE06": 2310}, "run_times": ["r²SCAN ground state, with core levels and field gradients, in VASP, 2 runs (174 atoms): 604 to 691 s each on 16 vCPUs (AMD EPYC).", "single points with a core hole in r²SCAN, then LAK, then HSE06, in VASP, 2 runs (174 atoms): 3,347 to 3,433 s each on 16 vCPUs (AMD EPYC).", "LAK ground state, with core levels and field gradients, in VASP (174 atoms): 799 s on 16 vCPUs (AMD EPYC).", "HSE06 ground state, with core levels and field gradients, in VASP (174 atoms): 3,046 s on 16 vCPUs (AMD EPYC)."]}